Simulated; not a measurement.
{"material": "amorphous SrO on SiGe", "family": "amorphous insulators on silicon, germanium and other cubic channels", "design": {"channel": "SiGe", "host": "Sr", "guest": null, "share": 0.3, "nitrogen": 0}, "what": "one periodic stack of amorphous SrO and SiGe(001), with two interfaces", "formula": "Sr58Ge44O74Si44", "method": "A stack is periodic, with two abrupt interfaces on SiGe(001), and has no native oxide, interlayer, hydrogen or fixed charge. The insulator has just enough extra anions to take the electrons of the faces' cut bonds. The channel is an unstrained, ordered cell of eight atoms, and not a random alloy. The insulator was melted and quenched between the faces by the learned potential PET-MAD, with every mass set to 25 u, under restraints that keep the channel whole, its back bonds free of anions, the anions apart and the film unpolarised. Then r²SCAN relaxed it for up to about eight steps at one k-point, with the channel's inner planes held, and lined up the two sides by the potentials at their atoms. The insulator's edges are medians over 6 cells of the glass alone, which PET-MAD quenched and r²SCAN relaxed. They are from PBE0 with 1/ε∞ of exact exchange, in one snapshot of PET-MAD's zero-point and 300 K vibrations. The channel's edges are HSE06's at r²SCAN's lattice, with the valence edge raised as spin–orbit coupling raises r²SCAN's. The code is our DFT code, but for the channel's lattice and spin–orbit shift and the glass's ε∞, which are VASP's.", "check_against_measurements": {"summary": "This method failed its check, against internal photoemission from one group on 12 channels and photoemission from seven groups on silicon. Between channels, a change in the insulator's conduction edge over the channel's valence edge was 0.68 eV off (root mean square), where 0.5 was allowed and predicting no change gives 0.70. A change of insulator was 0.69 eV off for electrons, against 0.64, and 0.87 for holes, against 0.92. Without silica, both were about twice as far off as predicting no change. Against internal photoemission, the conduction edges of insulators other than silica lay 0.5 eV too low on silicon, on average, and 0.5 eV too high on germanium. Barriers for holes were 0.7 eV too high on average, and Al₂O₃'s and HfO₂'s on silicon 0.9 to 2.3 eV too high. Nine of the alloy channels weren't compared, SiGe among them. The channel's gap, which the barrier for electrons subtracts, is unchecked, as are the density, the permittivity and the bonds.", "properties": {}}, "caveats": ["The potential feels no long-range field, and it sets where the ions near the interface end up, and so the interface's dipole. Melting eight pairs again in r²SCAN moved their mean barriers by up to 0.7 eV, and the standard errors leave that out.", "A stack has a gap if r²SCAN gives it over 0.3 eV at its one k-point. The others are averaged in, and the mean is unsound if they are the majority.", "By our own rule, a cell is partly crystallised if its cations' strongest Bragg peak is over half a perfect crystal's. Glassy ones have 0.15 to 0.4 of it, and some lie between.", "The hybrid's gaps of these glasses can miss those of real films by about 2 eV either way. Silica's is 9.9 eV against a measured 8.9 (Afanas'ev and Stesmans, 2000)."], "this_stack": {"electron_barrier_ev": 1.518, "hole_barrier_ev": 1.726, "r2scan_gap_at_one_k_point_ev": 1.016}, "mean_of_all_stacks": {"electron_barrier_ev": 1.232, "hole_barrier_ev": 2.012, "percent_with_a_gap": 100.0}, "partly_crystallised": false, "strongest_bragg_peak_of_the_cations": 0.339, "mean_atom_of_the_channel_faces": {"bonds_to_insulator_anions": 2.0, "bonds_to_insulator_cations": 0.0, "bonds_along_the_face": 0.0, "share_with_under_four_bonds": 0.0}, "largest_force_left_ev_angstrom": 0.126, "quench_ps": 13.8, "structure_from_learned_potential": {"lattice_angstrom": [[11.106, 0.0, 0.0], [0.0, 11.106, 0.0], [0.0, 0.0, 36.876]], "sites_fractional": [["Si", 0.0262, 0.0244, 0.3796], ["Ge", 0.2341, 0.2329, 0.3751], ["Si", 0.9844, 0.4803, 0.3781], ["Ge", 0.279, 0.7674, 0.3771], ["Si", 0.4865, 0.9773, 0.372], ["Ge", 0.7754, 0.275, 0.3769], ["Si", 0.534, 0.5264, 0.3818], ["Ge", 0.7424, 0.7392, 0.3777], ["Si", 0.118, 0.3742, 0.3393], ["Ge", 0.3809, 0.1241, 0.3374], ["Si", 0.124, 0.8773, 0.3414], ["Ge", 0.3898, 0.6209, 0.3408], ["Si", 0.6249, 0.3824, 0.341], ["Ge", 0.8862, 0.127, 0.3404], ["Si", 0.6251, 0.8698, 0.3375], ["Ge", 0.8843, 0.6243, 0.34], ["Si", 0.0037, 0.25, 0.3007], ["Ge", 0.2464, 0.0003, 0.3013], ["Si", 0.0053, 0.7517, 0.3025], ["Ge", 0.2487, 0.5018, 0.3031], ["Si", 0.5062, 0.2539, 0.3022], ["Ge", 0.7501, 0.0033, 0.3025], ["Si", 0.5036, 0.7474, 0.3006], ["Ge", 0.7495, 0.5038, 0.3018], ["Si", 0.1223, 0.125, 0.2635], ["Ge", 0.3778, 0.375, 0.2635], ["Si", 0.1223, 0.625, 0.2635], ["Ge", 0.3778, 0.875, 0.2635], ["Si", 0.6223, 0.125, 0.2635], ["Ge", 0.8778, 0.375, 0.2635], ["Si", 0.6223, 0.625, 0.2635], ["Ge", 0.8778, 0.875, 0.2635], ["Si", 0.0027, 0.0, 0.2259], ["Ge", 0.2472, 0.25, 0.2259], ["Si", 0.0027, 0.5, 0.2259], ["Ge", 0.2472, 0.75, 0.2259], ["Si", 0.5027, 0.0, 0.2259], ["Ge", 0.7472, 0.25, 0.2259], ["Si", 0.5027, 0.5, 0.2259], ["Ge", 0.7472, 0.75, 0.2259], ["Si", 0.1223, 0.375, 0.1882], ["Ge", 0.3778, 0.125, 0.1882], ["Si", 0.1223, 0.875, 0.1882], ["Ge", 0.3778, 0.625, 0.1882], ["Si", 0.6223, 0.375, 0.1882], ["Ge", 0.8778, 0.125, 0.1882], ["Si", 0.6223, 0.875, 0.1882], ["Ge", 0.8778, 0.625, 0.1882], ["Si", 0.0027, 0.25, 0.1506], ["Ge", 0.2472, 0.0, 0.1506], ["Si", 0.0027, 0.75, 0.1506], ["Ge", 0.2472, 0.5, 0.1506], ["Si", 0.5027, 0.25, 0.1506], ["Ge", 0.7472, 0.0, 0.1506], ["Si", 0.5027, 0.75, 0.1506], ["Ge", 0.7472, 0.5, 0.1506], ["Si", 0.1223, 0.125, 0.1129], ["Ge", 0.3778, 0.375, 0.1129], ["Si", 0.1223, 0.625, 0.1129], ["Ge", 0.3778, 0.875, 0.1129], ["Si", 0.6223, 0.125, 0.1129], ["Ge", 0.8778, 0.375, 0.1129], ["Si", 0.6223, 0.625, 0.1129], ["Ge", 0.8778, 0.875, 0.1129], ["Si", 0.0047, 0.0004, 0.0746], ["Ge", 0.2453, 0.253, 0.0736], ["Si", 0.004, 0.5028, 0.0753], ["Ge", 0.2508, 0.7438, 0.0752], ["Si", 0.504, 0.0013, 0.0753], ["Ge", 0.7541, 0.2461, 0.0759], ["Si", 0.5033, 0.5015, 0.0743], ["Ge", 0.7507, 0.7471, 0.0739], ["Si", 0.1193, 0.3836, 0.0356], ["Ge", 0.3861, 0.1333, 0.0375], ["Si", 0.1227, 0.8677, 0.0388], ["Ge", 0.3813, 0.6249, 0.0344], ["Si", 0.6351, 0.3789, 0.0399], ["Ge", 0.8944, 0.1362, 0.0362], ["Si", 0.6253, 0.8765, 0.0377], ["Ge", 0.8927, 0.6316, 0.0359], ["Si", 0.9883, 0.2835, 0.995], ["Ge", 0.266, 0.9805, 0.0049], ["Si", 0.0289, 0.7385, 0.9956], ["Ge", 0.2297, 0.5183, 0.9945], ["Si", 0.5392, 0.2411, 0.0026], ["Ge", 0.7479, 0.0185, 0.003], ["Si", 0.4848, 0.7767, 0.9995], ["Ge", 0.7771, 0.4868, 0.0013], ["O", 0.9393, 0.4153, 0.8587], ["O", 0.0594, 0.2285, 0.9613], ["O", 0.5587, 0.701, 0.6208], ["O", 0.5775, 0.5144, 0.8857], ["O", 0.6322, 0.6288, 0.3931], ["O", 0.9713, 0.9789, 0.4177], ["O", 0.3037, 0.6954, 0.7713], ["Sr", 0.6158, 0.9755, 0.6893], ["Sr", 0.2032, 0.8072, 0.8192], ["O", 0.2893, 0.2204, 0.545], ["Sr", 0.4357, 0.8584, 0.7626], ["O", 0.0217, 0.3523, 0.6778], ["Sr", 0.8221, 0.8184, 0.5011], ["O", 0.9942, 0.6948, 0.4855], ["O", 0.481, 0.4756, 0.4193], ["O", 0.7283, 0.2218, 0.4189], ["Sr", 0.494, 0.6515, 0.6804], ["Sr", 0.7459, 0.0081, 0.436], ["Sr", 0.2401, 0.444, 0.6697], ["Sr", 0.9084, 0.6063, 0.5559], ["Sr", 0.1393, 0.3979, 0.8759], ["Sr", 0.882, 0.5167, 0.469], ["Sr", 0.0143, 0.023, 0.9364], ["Sr", 0.6168, 0.0526, 0.5216], ["O", 0.1534, 0.5931, 0.8481], ["Sr", 0.4423, 0.3199, 0.5149], ["O", 0.9897, 0.7119, 0.6775], ["Sr", 0.7891, 0.7575, 0.6439], ["O", 0.9109, 0.2064, 0.7488], ["O", 0.6302, 0.1306, 0.992], ["O", 0.5987, 0.2894, 0.565], ["Sr", 0.91, 0.9028, 0.8513], ["O", 0.851, 0.709, 0.8823], ["O", 0.129, 0.1207, 0.393], ["Sr", 0.149, 0.7409, 0.7238], ["Sr", 0.2083, 0.708, 0.5129], ["Sr", 0.2601, 0.4941, 0.4338], ["Sr", 0.9748, 0.0028, 0.7631], ["Sr", 0.2324, 0.0885, 0.8594], ["O", 0.9529, 0.407, 0.5206], ["O", 0.7877, 0.9765, 0.7282], ["O", 0.6005, 0.8756, 0.4853], ["Sr", 0.7079, 0.1444, 0.7659], ["O", 0.8826, 0.1925, 0.5896], ["O", 0.7068, 0.6707, 0.7014], ["Sr", 0.3783, 0.2516, 0.6046], ["Sr", 0.6316, 0.703, 0.8569], ["O", 0.5946, 0.8872, 0.8931], ["Sr", 0.9943, 0.3637, 0.6147], ["O", 0.7211, 0.5483, 0.9611], ["O", 0.1276, 0.6399, 0.9793], ["O", 0.8801, 0.3739, 0.9814], ["O", 0.8378, 0.8138, 0.5679], ["Sr", 0.2573, 0.5065, 0.7926], ["Sr", 0.5362, 0.654, 0.4841], ["Sr", 0.6185, 0.0972, 0.9244], ["O", 0.1315, 0.6147, 0.5666], ["O", 0.4184, 0.7036, 0.5379], ["O", 0.1783, 0.8675, 0.8863], ["O", 0.8483, 0.058, 0.4968], ["Sr", 0.77, 0.7868, 0.7558], ["O", 0.5086, 0.0942, 0.7353], ["O", 0.7876, 0.9856, 0.9577], ["Sr", 0.6583, 0.1273, 0.6122], ["Sr", 0.0802, 0.3229, 0.7394], ["O", 0.2127, 0.9436, 0.4909], ["Sr", 0.8585, 0.2137, 0.8468], ["O", 0.728, 0.6148, 0.5076], ["O", 0.2775, 0.3065, 0.8348], ["Sr", 0.381, 0.1842, 0.7827], ["Sr", 0.9635, 0.5857, 0.8168], ["O", 0.043, 0.5384, 0.4139], ["Sr", 0.3727, 0.9019, 0.9185], ["O", 0.4558, 0.4288, 0.6464], ["Sr", 0.5091, 0.2785, 0.6927], ["Sr", 0.6008, 0.7834, 0.5637], ["Sr", 0.0279, 0.7593, 0.4266], ["O", 0.1708, 0.9548, 0.7387], ["O", 0.4337, 0.8598, 0.694], ["O", 0.2137, 0.3904, 0.6077], ["O", 0.9716, 0.7996, 0.9602], ["O", 0.509, 0.9829, 0.5741], ["O", 0.5665, 0.2139, 0.812], ["Sr", 0.2942, 0.0062, 0.5493], ["Sr", 0.3927, 0.8916, 0.6286], ["O", 0.3541, 0.9833, 0.8151], ["Sr", 0.6579, 0.4378, 0.6183], ["O", 0.3975, 0.122, 0.9037], ["O", 0.53, 0.7288, 0.961], ["O", 0.3818, 0.8892, 0.3894], ["O", 0.8768, 0.3927, 0.3933], ["Sr", 0.8726, 0.1607, 0.6829], ["O", 0.3025, 0.4883, 0.4955], ["O", 0.3006, 0.2965, 0.7247], ["O", 0.547, 0.0359, 0.4071], ["O", 0.4945, 0.1494, 0.4794], ["O", 0.0144, 0.0935, 0.8745], ["O", 0.8545, 0.537, 0.619], ["O", 0.6113, 0.8016, 0.7995], ["O", 0.2192, 0.019, 0.961], ["O", 0.1825, 0.9298, 0.6021], ["Sr", 0.3113, 0.0586, 0.7022], ["O", 0.8009, 0.7887, 0.4191], ["O", 0.2718, 0.4596, 0.9515], ["O", 0.0659, 0.526, 0.7595], ["O", 0.2805, 0.6588, 0.6523], ["O", 0.2903, 0.2843, 0.4162], ["O", 0.4935, 0.2993, 0.9653], ["O", 0.7895, 0.9828, 0.641], ["Sr", 0.5789, 0.9955, 0.8342], ["Sr", 0.0619, 0.076, 0.4717], ["Sr", 0.2901, 0.2257, 0.9523], ["Sr", 0.1064, 0.73, 0.6229], ["Sr", 0.1618, 0.4048, 0.5406], ["Sr", 0.5061, 0.3131, 0.8642], ["O", 0.796, 0.0313, 0.8155], ["Sr", 0.9451, 0.9881, 0.5928], ["Sr", 0.8159, 0.2584, 0.534], ["Sr", 0.8888, 0.5334, 0.6914], ["Sr", 0.7443, 0.7737, 0.9391], ["Sr", 0.4086, 0.9545, 0.4578], ["Sr", 0.5094, 0.2475, 0.423], ["O", 0.3823, 0.8769, 0.9888], ["O", 0.9821, 0.8041, 0.798], ["O", 0.7027, 0.2729, 0.663], ["Sr", 0.7832, 0.4438, 0.9038], ["Sr", 0.0744, 0.6953, 0.9053], ["O", 0.7021, 0.2481, 0.8904], ["Sr", 0.357, 0.5822, 0.5946], ["O", 0.2486, 0.7187, 0.4216], ["O", 0.4542, 0.109, 0.6506], ["Sr", 0.503, 0.5153, 0.9455]]}, "structure_after_r2scan": {"lattice_angstrom": [[11.106, 0.0, 0.0], [0.0, 11.106, 0.0], [0.0, 0.0, 36.876]], "sites_fractional": [["Si", 0.0261, 0.0227, 0.3798], ["Ge", 0.235, 0.2316, 0.3741], ["Si", 0.9835, 0.4822, 0.3765], ["Ge", 0.2743, 0.7637, 0.3763], ["Si", 0.4843, 0.9751, 0.3713], ["Ge", 0.7736, 0.276, 0.3768], ["Si", 0.5313, 0.5227, 0.3812], ["Ge", 0.7399, 0.7362, 0.378], ["Si", 0.1183, 0.3727, 0.3389], ["Ge", 0.3813, 0.1239, 0.3368], ["Si", 0.1209, 0.8739, 0.3415], ["Ge", 0.3887, 0.6205, 0.3405], ["Si", 0.6239, 0.3796, 0.3406], ["Ge", 0.8846, 0.1259, 0.3409], ["Si", 0.6243, 0.8672, 0.3376], ["Ge", 0.8819, 0.6254, 0.3394], ["Si", 0.0021, 0.2488, 0.3006], ["Ge", 0.2447, 0.9984, 0.3014], ["Si", 0.0037, 0.7512, 0.3018], ["Ge", 0.2487, 0.5004, 0.3027], ["Si", 0.5056, 0.2532, 0.3015], ["Ge", 0.7494, 0.0016, 0.3025], ["Si", 0.5028, 0.7466, 0.3003], ["Ge", 0.748, 0.5025, 0.3015], ["Si", 0.1223, 0.125, 0.2635], ["Ge", 0.3778, 0.375, 0.2635], ["Si", 0.1223, 0.625, 0.2635], ["Ge", 0.3778, 0.875, 0.2635], ["Si", 0.6223, 0.125, 0.2635], ["Ge", 0.8778, 0.375, 0.2635], ["Si", 0.6223, 0.625, 0.2635], ["Ge", 0.8778, 0.875, 0.2635], ["Si", 0.0027, 0.0, 0.2259], ["Ge", 0.2472, 0.25, 0.2259], ["Si", 0.0027, 0.5, 0.2259], ["Ge", 0.2472, 0.75, 0.2259], ["Si", 0.5027, 0.0, 0.2259], ["Ge", 0.7472, 0.25, 0.2259], ["Si", 0.5027, 0.5, 0.2259], ["Ge", 0.7472, 0.75, 0.2259], ["Si", 0.1223, 0.375, 0.1882], ["Ge", 0.3778, 0.125, 0.1882], ["Si", 0.1223, 0.875, 0.1882], ["Ge", 0.3778, 0.625, 0.1882], ["Si", 0.6223, 0.375, 0.1882], ["Ge", 0.8778, 0.125, 0.1882], ["Si", 0.6223, 0.875, 0.1882], ["Ge", 0.8778, 0.625, 0.1882], ["Si", 0.0027, 0.25, 0.1506], ["Ge", 0.2472, 0.0, 0.1506], ["Si", 0.0027, 0.75, 0.1506], ["Ge", 0.2472, 0.5, 0.1506], ["Si", 0.5027, 0.25, 0.1506], ["Ge", 0.7472, 0.0, 0.1506], ["Si", 0.5027, 0.75, 0.1506], ["Ge", 0.7472, 0.5, 0.1506], ["Si", 0.1223, 0.125, 0.1129], ["Ge", 0.3778, 0.375, 0.1129], ["Si", 0.1223, 0.625, 0.1129], ["Ge", 0.3778, 0.875, 0.1129], ["Si", 0.6223, 0.125, 0.1129], ["Ge", 0.8778, 0.375, 0.1129], ["Si", 0.6223, 0.625, 0.1129], ["Ge", 0.8778, 0.875, 0.1129], ["Si", 0.0017, 0.0012, 0.0746], ["Ge", 0.2435, 0.2535, 0.074], ["Si", 0.0005, 0.5032, 0.0755], ["Ge", 0.2475, 0.7455, 0.0755], ["Si", 0.5013, 0.0016, 0.0753], ["Ge", 0.7518, 0.2463, 0.0758], ["Si", 0.5007, 0.5018, 0.0745], ["Ge", 0.7473, 0.7488, 0.0742], ["Si", 0.1115, 0.3782, 0.0362], ["Ge", 0.3783, 0.1297, 0.0376], ["Si", 0.1157, 0.8658, 0.0388], ["Ge", 0.3739, 0.623, 0.035], ["Si", 0.6264, 0.3741, 0.0398], ["Ge", 0.8865, 0.1311, 0.0353], ["Si", 0.6181, 0.8733, 0.0373], ["Ge", 0.8822, 0.6272, 0.036], ["Si", 0.9796, 0.2791, 0.9947], ["Ge", 0.2574, 0.9785, 0.0049], ["Si", 0.0182, 0.7341, 0.9966], ["Ge", 0.2187, 0.5154, 0.9964], ["Si", 0.5286, 0.2356, 0.0025], ["Ge", 0.7371, 0.0147, 0.0019], ["Si", 0.4742, 0.7739, 0.9997], ["Ge", 0.7664, 0.4806, 0.0012], ["O", 0.9023, 0.3967, 0.8576], ["O", 0.0468, 0.2247, 0.96], ["O", 0.5264, 0.7267, 0.6313], ["O", 0.5449, 0.5014, 0.8864], ["O", 0.636, 0.6189, 0.392], ["O", 0.9714, 0.983, 0.4186], ["O", 0.2479, 0.6822, 0.7683], ["Sr", 0.5611, 0.9388, 0.6858], ["Sr", 0.1561, 0.7873, 0.8186], ["O", 0.2357, 0.1777, 0.5383], ["Sr", 0.393, 0.8416, 0.7632], ["O", 0.9828, 0.3283, 0.6784], ["Sr", 0.774, 0.7849, 0.4944], ["O", 0.9629, 0.6692, 0.486], ["O", 0.4735, 0.4723, 0.4181], ["O", 0.725, 0.2286, 0.4194], ["Sr", 0.453, 0.623, 0.6814], ["Sr", 0.7478, 0.0135, 0.4327], ["Sr", 0.1975, 0.4119, 0.6689], ["Sr", 0.8635, 0.5817, 0.5512], ["Sr", 0.1024, 0.3814, 0.8728], ["Sr", 0.8566, 0.4933, 0.4637], ["Sr", 0.9974, 0.0127, 0.9361], ["Sr", 0.5869, 0.0178, 0.5201], ["O", 0.1144, 0.5785, 0.8467], ["Sr", 0.3991, 0.2852, 0.5137], ["O", 0.9549, 0.6786, 0.6782], ["Sr", 0.7517, 0.7227, 0.6491], ["O", 0.8617, 0.1737, 0.7472], ["O", 0.6226, 0.1288, 0.9911], ["O", 0.545, 0.2624, 0.5653], ["Sr", 0.8582, 0.8888, 0.8524], ["O", 0.8175, 0.6893, 0.884], ["O", 0.1336, 0.1158, 0.3902], ["Sr", 0.139, 0.7433, 0.7123], ["Sr", 0.1723, 0.6771, 0.5162], ["Sr", 0.251, 0.4891, 0.4322], ["Sr", 0.9222, 0.9709, 0.7617], ["Sr", 0.1955, 0.0724, 0.8583], ["O", 0.9193, 0.3757, 0.5151], ["O", 0.7316, 0.9443, 0.726], ["O", 0.5485, 0.8393, 0.4878], ["Sr", 0.6598, 0.1177, 0.7631], ["O", 0.8311, 0.1691, 0.5867], ["O", 0.6679, 0.6342, 0.7059], ["Sr", 0.3374, 0.2113, 0.6003], ["Sr", 0.5952, 0.6911, 0.859], ["O", 0.5691, 0.8813, 0.8931], ["Sr", 0.9481, 0.339, 0.6152], ["O", 0.706, 0.5392, 0.9612], ["O", 0.1181, 0.6367, 0.9807], ["O", 0.871, 0.3698, 0.9818], ["O", 0.7885, 0.793, 0.561], ["Sr", 0.2045, 0.4881, 0.7875], ["Sr", 0.4902, 0.623, 0.4905], ["Sr", 0.5952, 0.0882, 0.9234], ["O", 0.0892, 0.5756, 0.5662], ["O", 0.3785, 0.6771, 0.5471], ["O", 0.1552, 0.854, 0.8882], ["O", 0.8152, 0.0379, 0.4951], ["Sr", 0.7206, 0.761, 0.7575], ["O", 0.4601, 0.0647, 0.7339], ["O", 0.7727, 0.9794, 0.9566], ["Sr", 0.6181, 0.0914, 0.6102], ["Sr", 0.0373, 0.2804, 0.7396], ["O", 0.178, 0.9061, 0.4875], ["Sr", 0.8223, 0.1971, 0.8434], ["O", 0.6958, 0.5783, 0.5022], ["O", 0.2324, 0.2881, 0.831], ["Sr", 0.3378, 0.1688, 0.7808], ["Sr", 0.92, 0.5677, 0.8171], ["O", 0.0408, 0.5435, 0.412], ["Sr", 0.3486, 0.8951, 0.9183], ["O", 0.4205, 0.4102, 0.6458], ["Sr", 0.4674, 0.2488, 0.6904], ["Sr", 0.5635, 0.7664, 0.5697], ["Sr", 0.0294, 0.7628, 0.4331], ["O", 0.107, 0.9512, 0.7307], ["O", 0.3634, 0.8328, 0.6959], ["O", 0.1739, 0.3523, 0.606], ["O", 0.9563, 0.7914, 0.9612], ["O", 0.4663, 0.9638, 0.5726], ["O", 0.5231, 0.1966, 0.8095], ["Sr", 0.2582, 0.9621, 0.5475], ["Sr", 0.3405, 0.8562, 0.629], ["O", 0.3071, 0.9667, 0.813], ["Sr", 0.6238, 0.3928, 0.6183], ["O", 0.3714, 0.1153, 0.9008], ["O", 0.5168, 0.7217, 0.9615], ["O", 0.3766, 0.8876, 0.3869], ["O", 0.8777, 0.3925, 0.3921], ["Sr", 0.8287, 0.1162, 0.6821], ["O", 0.2787, 0.4722, 0.4953], ["O", 0.2598, 0.2772, 0.7229], ["O", 0.5436, 0.0305, 0.4071], ["O", 0.4782, 0.1298, 0.4778], ["O", 0.9759, 0.072, 0.8735], ["O", 0.8066, 0.5123, 0.6127], ["O", 0.5641, 0.783, 0.8013], ["O", 0.2068, 0.0167, 0.9614], ["O", 0.1312, 0.8898, 0.5972], ["Sr", 0.2658, 0.0442, 0.7007], ["O", 0.7957, 0.7905, 0.4192], ["O", 0.2614, 0.4557, 0.9541], ["O", 0.0045, 0.4837, 0.7601], ["O", 0.2357, 0.6331, 0.6509], ["O", 0.288, 0.2822, 0.4157], ["O", 0.479, 0.2908, 0.9652], ["O", 0.7538, 0.9493, 0.6389], ["Sr", 0.5354, 0.9837, 0.8337], ["Sr", 0.0389, 0.0633, 0.48], ["Sr", 0.2749, 0.2231, 0.9509], ["Sr", 0.0554, 0.6942, 0.6204], ["Sr", 0.1204, 0.3743, 0.5383], ["Sr", 0.472, 0.3004, 0.8619], ["O", 0.7481, 0.0129, 0.8145], ["Sr", 0.899, 0.9587, 0.5885], ["Sr", 0.7703, 0.2406, 0.5304], ["Sr", 0.8686, 0.5081, 0.7037], ["Sr", 0.7265, 0.7637, 0.9402], ["Sr", 0.3813, 0.9338, 0.4551], ["Sr", 0.5037, 0.2405, 0.4236], ["O", 0.375, 0.8769, 0.9885], ["O", 0.9347, 0.7852, 0.8012], ["O", 0.6578, 0.2263, 0.662], ["Sr", 0.7511, 0.4317, 0.9023], ["Sr", 0.0472, 0.6826, 0.9048], ["O", 0.6682, 0.237, 0.8871], ["Sr", 0.3077, 0.5417, 0.5955], ["O", 0.248, 0.718, 0.4213], ["O", 0.4061, 0.0794, 0.6491], ["Sr", 0.4833, 0.5079, 0.947]]}, "definitions": "The barrier for holes is the channel's valence edge less the insulator's, and that for electrons is the insulator's conduction edge less the channel's. By our own rule, the glass's valence edge passes over one filled level for every 20 anions, which in oxides usually puts it 0.2 to 0.7 eV under the highest, and with nitrogen can put it further. Its conduction edge passes over up to as many empty levels that are spread over fewer than ten atoms.", "run_times": ["r²SCAN and HSE06 on the channel's crystal in our DFT code (8 atoms): 40 s on 16 vCPUs (AMD EPYC).", "melt, quench and vibrations of the glass with PET-MAD, 6 runs (100 atoms): 852 to 1,405 s each on 4 vCPUs (AMD EPYC, Intel Xeon).", "r²SCAN relaxation of the glass in our DFT code, 6 runs (100 atoms): 129 to 1,080 s each on 16 vCPUs (AMD EPYC, Intel Xeon).", "levels of the glass in our DFT code, once with HSE06 and twice with dielectric-dependent PBE0, 6 runs (100 atoms): 289 to 394 s each on 16 vCPUs (AMD EPYC, Intel Xeon).", "melt and quench of the insulator on the channel with PET-MAD, 10 runs (220 atoms): 510 to 1,125 s each on 16 vCPUs (AMD EPYC, Intel Xeon).", "r²SCAN relaxation of the stack in our DFT code, 10 runs (220 atoms): 192 to 528 s each on 16 vCPUs (AMD EPYC, Intel Xeon)."]}